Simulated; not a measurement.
{"formula": "C6H2KN3O7", "space_group": "P2_1/m", "property": "Seebeck coefficient against doping and temperature", "of": {"carriers": "holes"}, "method": {"name": "Boltzmann equation at a constant relaxation time, on r²SCAN's bands with spin–orbit coupling and without rVV10", "program": "The DFT code and BoltzTraP2 26.3.1", "known_error": "In our only tests with gaps over 1 eV in r²SCAN, on three oxides and TiCoSb, whose gaps reach 2.2 eV, it fell short of all 14 measured coefficients, typically by a third. Our checks add no k-points between the lines that a note describes, so a value can occasionally be off by several times what they show, above all where many bands cross near an edge, as in a supercell."}, "notes": ["Each mass is that of one parabolic band with as many holes and the same conductivity or Seebeck coefficient.", "While one sign of carrier conducts, the coefficient depends on how the relaxation time changes with energy, and not on its length. The second set of values has scattering in proportion to the density of states, which in doped crystals missed measurements by more, nearly always falling short, and sometimes had the wrong sign.", "The highest power factor is sought among the dopings of 10¹⁷ to 10²¹ per cm³ that give the coefficient the carriers' own sign, and leave the Fermi level within 0.5 eV of the gap.", "Doping only moves the Fermi level in the static crystal's bands, which is crude at 10²¹ per cm³. Phonon drag and polarons are left out, and whether the crystal can be so doped or so heated isn't calculated.", "The remaining notes are on the crystal's structure and ground state.", "The gap in r²SCAN+rVV10 is typically 20 to 30% too narrow, by our tests."], "caution": "Some of these results are doubtful; see the notes after them.", "structure": {"cell": {"a": 4.271, "b": 10.503, "c": 9.555, "beta": 100.42}, "sites": [["K", "2e", 0.0406, 0.25, 0.3589], ["C", "2e", 0.2482, 0.25, 0.9032], ["C", "2e", 0.5651, 0.25, 0.6635], ["C", "4f", 0.3314, 0.1342, 0.8488], ["C", "4f", 0.4911, 0.1342, 0.7365], ["O", "2e", 0.661, 0.25, 0.5491], ["O", "4f", 0.0049, 0.1468, 0.0662], ["O", "4f", 0.2099, 0.5073, 0.3854], ["O", "4f", 0.4549, 0.5841, 0.7266], ["N", "2e", 0.0769, 0.25, 0.0187], ["N", "4f", 0.4177, 0.512, 0.3117], ["H", "4f", 0.2728, 0.0452, 0.895]], "relaxed_in": "r²SCAN+rVV10", "starting_structure": "a measured one from the Crystallography Open Database"}, "values": {"net_doping_per_cm3": [1e+18, 1e+19, 1e+20, 1e+21], "seebeck_coefficient_microvolt_per_K": {"300 K": [667, 469, 272, 86], "600 K": [727, 528, 330, 134], "900 K": [762, 563, 365, 168]}, "seebeck_coefficient_with_scattering_by_density_of_states_microvolt_per_K": {"300 K": [636, 438, 245, 81], "600 K": [707, 509, 311, 115], "900 K": [741, 542, 344, 146]}, "seebeck_coefficient_by_axis_microvolt_per_K": {"best conducting": {"300 K": [672, 474, 278, 90], "600 K": [727, 529, 330, 130], "900 K": [757, 559, 360, 161]}, "second": {"300 K": [null, null, null, null], "600 K": [null, null, null, null], "900 K": [null, null, null, null]}, "third": {"300 K": [594, 395, 196, null], "600 K": [660, 462, 264, 80], "900 K": [null, null, null, null]}}, "conductivity_over_relaxation_time_1e18_per_ohm_m_s": {"300 K": [0.0093, 0.093, 0.92, 8.1], "600 K": [0.0075, 0.075, 0.74, 6.5], "900 K": [0.0059, 0.059, 0.58, 5.1]}, "conductivity_over_relaxation_time_by_axis_1e18_per_ohm_m_s": {"best conducting": {"300 K": [0.023, 0.23, 2.3, 21], "600 K": [0.02, 0.2, 1.9, 17], "900 K": [0.015, 0.15, 1.5, 13]}, "second": {"300 K": [null, null, null, null], "600 K": [null, null, null, null], "900 K": [null, null, null, null]}, "third": {"300 K": [0.0016, 0.016, 0.14, null], "600 K": [0.00071, 0.0071, 0.066, 0.38], "900 K": [null, null, null, null]}}, "undoped_seebeck_coefficient_microvolt_per_K": {"900 K": 466}, "undoped_seebeck_coefficient_with_scattering_by_density_of_states_microvolt_per_K": {"900 K": 796}, "undoped_seebeck_coefficient_by_axis_microvolt_per_K": {"best conducting": {"900 K": 921}, "second": {"900 K": null}, "third": {"900 K": -806}}, "undoped_conductivity_over_relaxation_time_1e18_per_ohm_m_s": {"900 K": 4.6e-05}, "undoped_conductivity_over_relaxation_time_by_axis_1e18_per_ohm_m_s": {"best conducting": {"900 K": 9.2e-05}, "second": {"900 K": null}, "third": {"900 K": 1.3e-05}}, "undoped_carriers_of_each_sign_per_cm3": {"900 K": 5400000000000000.0}, "fermi_level_below_the_valence_band_top_eV": {"300 K": [-0.14, -0.08, -0.02, 0.08], "600 K": [-0.33, -0.21, -0.09, 0.05], "900 K": [-0.55, -0.37, -0.19, 0.01]}, "conductivity_mass_in_electron_masses": {"300 K": [3.0, 3.0, 3.1, 3.5], "600 K": [3.7, 3.7, 3.8, 4.3], "900 K": [4.8, 4.8, 4.9, 5.5]}, "seebeck_mass_in_electron_masses": {"300 K": [3.8, 3.8, 3.8, 3.0], "600 K": [3.1, 3.0, 3.0, 2.6], "900 K": [2.7, 2.7, 2.6, 2.4]}, "highest_power_factor_over_relaxation_time_1e10_W_per_m_K2_s": {"300 K": 8.8, "600 K": 13, "900 K": 15}, "doping_at_that_power_factor_per_cm3": {"300 K": 3e+20, "600 K": 5e+20, "900 K": 8e+20}, "seebeck_coefficient_at_that_power_factor_microvolt_per_K": {"300 K": 171, "600 K": 186, "900 K": 191}, "gap_of_these_bands_eV": 1.97}, "ground_state": {"method": "r²SCAN+rVV10", "program": "dft", "energy_above_hull_meV_per_atom": 652, "magnetic_order": "none"}, "notes_on_the_results": {"notes": ["The bands have a gap of 1.97 eV, against a gap of 1.97 eV without spin–orbit coupling.", "Within 0.3 eV of their top, the valence bands have maxima at the zone-boundary point k = (0.5, 0, −0.5) (one valley), at the zone-boundary point k = (0.5, 0.5, −0.5) (one valley, 0.04 eV lower) and at the zone-boundary point k = (0.5, 0, 0) (one valley, 0.21 eV lower). Here k is in the reciprocal axes of the conventional cell. Valleys with a barrier of under 15 meV between them count as one. Where two bands cross, the interpolation can make the crossing look like a valley.", "The sums count the calculated bands' states within 1.2 eV of the band edges, with BoltzTraP2's limit on the Fermi function's argument (fd._FD_XMAX) set to 60. For the second set, our script finds the mean squared velocity at each energy in bins of 0.005 meV, on up to eight randomly shifted k-meshes.", "BoltzTraP2 interpolated the bands from 414 k-points that symmetry leaves distinct, and misses further points near the edges by about 1 meV. The crystal's lattice planes lie up to 10.5 Å apart, so each k-point near a band edge was put on a line of 12 across the zone, at right angles to those planes. As a check, the sums were repeated with lines of half as many, and with a Fourier series that is smoother from one line to the next, each time with other random shifts. That changes the given tables of Seebeck coefficients and conductivities by 5% or less, with a coefficient's size taken as at least 86 μV/K and at most 500. Any that it changes by over 5%, or doesn't give, is null, as is an axis's coefficient wherever its conductivity is. So is any mass or power factor that rests on one, or itself changes by over 10%, or whose best doping isn't settled.", "The undoped values hang on the gap, and the coefficient above all on the assumption that electrons and holes have the same relaxation time. At 900 K they hold only for a perfect crystal, since a real one's defects can outnumber so few carriers. At 300 and 600 K so few carriers cross the gap that they aren't given.", "The values without an axis are for grains of all orientations side by side. In so low a symmetry the axes are the conductivity's principal ones, which are found anew at each doping and temperature. It can conduct under 5% as well along the third as it does at best, so the coefficient there is of little use.", "The remaining notes are on the crystal's structure and ground state.", "Its volume ends 7% smaller and its cell's c ends 7% shorter than in the measured structure from which it began."]}, "run_times": {"this_property": ["r²SCAN single point (38 atoms, 24 k-points): 14 s on 4 vCPUs (AMD EPYC).", "r²SCAN single point (38 atoms, 96 k-points): 13 s on 16 vCPUs (AMD EPYC).", "r²SCAN single point with band energies, 3 runs (38 atoms, 24 k-points): from 9 s (bands at 15 k-points) to 20 s (bands at 87 k-points) on 16 vCPUs (AMD EPYC), summing to 41 s.", "r²SCAN+SOC single point with band energies, 3 runs (38 atoms, 24 k-points): from 31 s (bands at 12 k-points) to 2.6 min (bands at 106 k-points) on 16 vCPUs (Intel Xeon), summing to 3.8 min.", "r²SCAN+SOC single point with band energies, 2 runs (38 atoms, 24 k-points, bands at 145 k-points): 1.9 to 2.1 min each on 16 vCPUs (Intel Xeon).", "BoltzTraP2, band interpolation and Boltzmann transport, 3 runs (38 atoms, 12 bands): from 11 s (240 irreducible k-points) to 12 s (414 irreducible k-points) on 4 vCPUs (Intel Xeon), summing to 35 s.", "BoltzTraP2, band interpolation and search for valleys (38 atoms, 12 bands, 130 irreducible k-points): 2 s on 4 vCPUs (AMD EPYC).", "Together these used 2.3 vCPU-hours."]}}